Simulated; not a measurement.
{"formula": "Ba2BiCl", "space_group": "R-3m", "property": "band gap", "method": {"name": "HSE06, without phonons or spin–orbit coupling, but for the values that name the coupling", "program": "dft", "known_error": "In our tests on 56 compounds of Tl, Pb or Bi, HSE06 without spin–orbit coupling missed the measured gap by 0.5 eV on average, and was usually too wide."}, "notes": ["The change that spin–orbit coupling makes to the gap is from HSE06 made self-consistent with it.", "In our tests on 16 gaps under 4 eV, HSE06 with the coupling was 0.2 eV narrower than measured on average, and it can be 1 eV narrower in an ionic crystal.", "Coordinates of k are in the reciprocal axes of the conventional cell."], "structure": {"cell": {"a": 5.044, "c": 21.53}, "sites": [["Ba", "6c", 0, 0, 0.248], ["Bi", "3a", 0, 0, 0], ["Cl", "3b", 0, 0, 0.5]], "relaxed_in": "r²SCAN+rVV10", "starting_structure": "a calculated one, made by putting other elements into a structure from the Materials Project or the Crystallography Open Database and relaxing it with the learned potential PET-OMat"}, "values": {"band_gap_eV": 1.25, "gap_type": "indirect", "valence_top_at": "Γ", "conduction_bottom_at": "zone-boundary point k = (0, 0.5, 1)", "least_direct_gap_eV": 1.43, "least_direct_gap_at": "zone-boundary point k = (0, 0.5, 1)", "band_gap_with_spin_orbit_eV": 0.75, "least_direct_gap_with_spin_orbit_eV": 1.1}, "ground_state": {"method": "r²SCAN+rVV10", "program": "dft", "energy_above_hull_meV_per_atom": 96, "band_gap_eV": 0.94, "band_gap_with_spin_orbit_eV": 0.5, "magnetic_order": "none"}, "run_times": {"this_property": ["HSE06 single point with band energies, 2 runs (4 atoms): 7 s (25 k-points, bands at 1 k-point) and 14 s (108 k-points, bands at 2 k-points) on 16 vCPUs (Intel Xeon).", "HSE06+SOC single point with band energies (4 atoms, 25 k-points, bands at 1 k-point): 38 s on 16 vCPUs (Intel Xeon).", "Together these used 16 vCPU-minutes."]}}